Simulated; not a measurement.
{"formula": "Rh5Sb", "space_group": "Cmmm", "property": "relaxed structure and formation energy", "method": {"name": "r²SCAN", "program": "dft", "known_error": "On alloys and other crystals with few anions or none in our tests, it missed measured formation enthalpies by 0.05 eV per atom and volumes by 1.5% on average. Its competing phases and elements may have used any of our builds. Put on one zero, their energies agreed within 0.13 meV per atom in nine of ten, but about one magnetic run in fifty ended in another state."}, "notes": ["A learned potential took the relaxation's first steps, and DFT finished it. No distortion of lower symmetry was looked for, except any that an order of spins or orbitals brings, so the crystal may be unstable against one.", "The values with spin–orbit coupling rest on a further run, with no atom moved. All the others leave it out.", "The hull is built from a list of measured and predicted phases of these elements, in the same method. Most of those were relaxed by a learned potential and then loosely by DFT, which in a few left the potential's cell as it was.", "In our tests the cohesive energies of 22 transition metals missed by 0.4 eV per atom on average, and a compound carries its elements' errors in proportion.", "The states at the Fermi level are averaged over about 0.1 eV.", "A label such as Rh1 counts that element's sites, in the structure's order.", "The formation energy is relative to fcc Rh and rhombohedral Sb.", "Our list of phases has no other structure of this formula, so none was compared."], "values": {"formation_energy_eV_per_atom": -0.132, "energy_above_hull_meV_per_atom": 56, "cohesive_energy_eV_per_atom": 5.09, "band_gap_eV": 0.0, "states_at_fermi_level_per_eV_per_atom": 1.07, "unenhanced_sommerfeld_coefficient_mJ_per_K2_per_mol_of_atoms": 2.51, "density_g_per_cm3": 12.03, "volume_Å3_per_atom": 14.63, "magnetic_order": "none", "formation_energy_with_spin_orbit_eV_per_atom": -0.127, "band_gap_with_spin_orbit_eV": 0.0, "states_at_fermi_level_with_spin_orbit_per_eV_per_atom": 1.07, "dimensions_of_bonding": 3, "is_polar": false, "nearest_neighbours_Å": {"Rh–Rh": 2.67, "Rh–Sb": 2.74}, "neighbours": {"Rh1": "8 Rh (4 at 2.74 and 4 at 2.77 Å) and 4 Sb at 2.76 Å [cuboctahedron]", "Rh2": "10 Rh at 2.67 to 2.77 Å and 2 Sb at 2.77 Å [cuboctahedron]", "Rh3": "10 Rh at 2.70 to 2.76 Å and 2 Sb at 2.74 Å [cuboctahedron]", "Sb": "12 Rh (4 at 2.74, 4 at 2.76 and 4 at 2.77 Å) [cuboctahedron]"}, "shortest_distances_of_other_pairs_Å": {"Sb–Sb": 3.9}, "lowest_mixture_of_other_formulas": [{"formula": "Rh", "share_of_atoms": 0.583}, {"formula": "Rh3Sb2", "space_group": "Cmcm", "share_of_atoms": 0.417, "formation_energy_eV_per_atom": -0.449, "structure_is_from": "our own calculations"}], "energy_above_that_mixture_meV_per_atom": 56}, "structure": {"cell": {"a": 3.901, "b": 11.52, "c": 3.908}, "sites": [["Rh", "2a", 0, 0, 0], ["Rh", "4i", 0, 0.329, 0], ["Rh", "4j", 0, 0.1671, 0.5], ["Sb", "2c", 0.5, 0, 0.5]], "relaxed_in": "r²SCAN", "before_relaxation": {"source": "a calculated one from the Alexandria database", "space_group": "Cmmm", "cell": {"a": 3.94, "b": 11.632, "c": 3.946}, "sites": [["Rh", "2a", 0, 0, 0], ["Rh", "4i", 0, 0.3296, 0], ["Rh", "4j", 0, 0.1673, 0.5], ["Sb", "2c", 0.5, 0, 0.5]]}}, "notes_on_the_results": {"notes": ["No lower state came from starting with parallel or opposed spins."]}, "run_times": {"relaxation_and_ground_state": ["The learned potential PET-MAD, first guess at the structure, which DFT may not use (6 atoms): 16 s on 4 vCPUs (AMD EPYC).", "r²SCAN single point, 17 runs: from 7 s (6 atoms, 324 k-points, light settings) to 30 s (12 atoms, 200 k-points, spin-polarised, light settings) on 4 vCPUs (AMD EPYC), summing to 3.9 min.", "r²SCAN relaxation (6 atoms, 480 k-points, 4 steps): 13 s on 4 vCPUs (AMD EPYC).", "r²SCAN single point with band energies (6 atoms, 480 k-points, bands at 375 k-points): 9 s on 16 vCPUs (AMD EPYC).", "r²SCAN single point with density of states (6 atoms, 288 k-points, 2,304-point k-mesh for the density of states): 13 s on 4 vCPUs (AMD EPYC).", "r²SCAN+SOC single point with density of states (6 atoms, 288 k-points, 2,304-point k-mesh for the density of states): 21 s on 16 vCPUs (AMD EPYC).", "Together these used 26 vCPU-minutes."]}}